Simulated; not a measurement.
{"formula": "FePd3", "space_group": "I4/mmm", "property": "orbital make-up of the electronic states", "method": {"name": "r²SCAN, with Löwdin's projections of the states", "program": "our DFT code", "known_error": "In our tests on 61 crystals, our DFT code and VASP agreed within 0.05 eV on a centre and 1 point on a share nine times in ten, but another choice of orbitals often changes a share by 10 to 60% of itself, and typically moves a centre by 0.1 eV, or by 0.3 for an early metal's d and 0.7 for a metal's p."}, "notes": ["Our DFT code projects the states on free atoms' orbitals, made orthogonal by Löwdin's method, and our own script averages over energy, so counts and shares are approximate.", "A shell's centre is the mean energy of the middle 80% of its filled states, over all its element's atoms, and its marks are the means around their 10% and 90% points. Its count includes its share of the bonds, so a formally empty shell has one too.", "Energies are from the Fermi level, and states are counted down to −12 eV. A shell may have gaps between its marks, so its centre is a mean and needn't be a level. Weight in a distant band can pull a mark far out, and the centre too.", "Densities of states are of both spins, and are converged to about 5%, except beside narrow peaks and in dips. Those at the Fermi level are averaged over about 0.1 eV, so beside a steep edge they take in its tail.", "The rest of the states lies in shells that aren't named, such as most elements' outer s, or in no orbital, as between the atoms. Most metals' empty p shells aren't projected on, so their neighbours' counts and shares take in part of that weight.", "The remaining notes are on the crystal's structure and ground state.", "r²SCAN puts the magnetic metals Cr, Fe and Co too low in energy beside many of their compounds, so one that has been made can seem unstable, most of all where that element is among its competing phases.", "r²SCAN can give a metal moments that are too large, or that the real one lacks, and can choose the wrong order."], "caution": "The crystal's structure or ground state is in some doubt; see the notes after the results.", "structure": {"cell": {"a": 3.883, "c": 7.633}, "sites": [["Fe", "2a", 0, 0, 0], ["Pd", "2b", 0, 0, 0.5], ["Pd", "4d", 0, 0.5, 0.25]], "relaxed_in": "r²SCAN", "starting_structure": "a calculated one from the Open Quantum Materials Database"}, "values": {"filled_shells": {"Fe 3d": {"electrons_per_atom": 6.4, "centre_eV": -3.84, "lower_mark_eV": -5.4, "upper_mark_eV": -1.1}, "Pd 4d": {"electrons_per_atom": 9.3, "centre_eV": -2.89, "lower_mark_eV": -5.0, "upper_mark_eV": -0.9}}, "states_at_the_fermi_level_per_eV_per_atom": 0.46, "mean_states_per_eV_per_atom_in_ranges_from_the_fermi_level": {"−1.5 to 0 eV": 1.22, "−0.3 to 0 eV": 0.62, "0 to 0.3 eV": 0.47, "0 to 1.5 eV": 0.83}, "shares_at_the_fermi_level_percent": {"Pd 4d": 57, "Fe 3d": 18, "the rest": 25}, "states_at_the_fermi_level_per_eV_per_atom_of_its_element": {"Fe 3d": 0.33, "Pd 4d": 0.35}}, "ground_state": {"method": "r²SCAN", "program": "our DFT code", "energy_above_hull_meV_per_atom": 6, "magnetic_order": "ferromagnetic"}, "notes_on_the_results": {"notes": ["Within 1.5 eV of the Fermi level the density of states, per eV and atom and averaged over about 0.1 eV, is highest (1.95) at the lower end of that range. Within 1.5 eV of the Fermi level it is lowest (0.43) at +0.05 eV.", "The remaining notes are on the crystal's structure and ground state.", "The crystal's relaxation began in space group Fm-3m with 4 atoms in the primitive cell, and didn't keep that symmetry.", "Another structure of this formula, one built by analogy with a form of MnPd₃, in space group I4/mmm too but with its atoms arranged differently, lies 6 meV per atom below the crystal."]}, "run_times": {"this_property": ["Our DFT code, r²SCAN single point with density of states (8 atoms, 405 k-points, 2,601-point k-mesh for the density of states, spin-polarised): 69 s on 16 vCPUs (Intel Xeon)."]}}